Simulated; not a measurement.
{"material": "amorphous Zn₇₄Ge₂₆ oxide", "family": "amorphous oxide semiconductors", "design": {"base": "Zn", "second": "Ge", "second_percent": 26, "third": null, "third_percent": 0, "fourth": null, "fourth_percent": 0}, "nominal_atomic_percent": {"Ge": 11.5, "O": 55.75, "Zn": 32.74}, "method": "One cell of this glass, which learned potentials quenched from the melt and DFT then relaxed. One cell's values scatter about the glass's. Springs kept the hot anions from pairing. So fast a quench leaves more disorder than a real glass has, and the composition may really crystallise or unmix. VASP then calculated the cells in r²SCAN+rVV10 at one k-point, without spin. A cell counts as relaxed if no force is over 0.15 eV/Å. A learned potential proposes how the ions follow a strain or a field, and directions in which it slides are pinned. That can leave one cell's modulus a fifth too high. The moduli are Voigt's averages, an upper bound. Neighbours are counted within 1.32 times the cation's usual distance to its three nearest anions, and their means are over the cations. The mean bond length averages each kind of bond's median. The formation energy is from the elements' crystals and molecules, whose runs had their own cutoff and k-meshes, with no correction. The electrons' responses are plain r²SCAN's. ε∞ is from our DFT code, by perturbation theory on a 3×3×3 mesh, with the cells as VASP had relaxed them. The ions' part of κ is VASP's, with Born charges from a finite field at one k-point. The spectrum is VASP's, of independent electrons on a 3×3×3 mesh, with the empty bands raised by HSE06's shift. Tauc's line is fitted where α is 30,000 to 200,000 per cm, and no gap is given where it ends well below the cells' lowest transitions. The index is at 633 nm, from our DFT code's ε∞, with that spectrum's dispersion.", "check_against_measurements": {"summary": "Against measurements on dense films and bulk glasses of oxides and oxynitrides, this method's mean error, and its root-mean-square error in a change, were: density 1% low and 5% (45 cases); Young's modulus 18% low and 21% (29 cases); index 1% high and 3% (34 cases); dielectric constant κ 3% low and 37% (76 cases); Tauc gap 13% low and 23% (31 cases, and 1 with no value). Over amorphous materials of all sorts, they were 1% high and 2% for 50 bond lengths, and 1% high and 13% for 53 coordination numbers. No formation energy or thermal conductivity was compared. Those cases had ε∞ from VASP's finite field at one k-point, so the index and κ with our DFT code's ε∞ haven't been compared with measurements.", "properties": {"density": {"bar": "met", "least_change_taken_as_resolved": "12%"}, "Young's modulus": {"bar": "missed, with an error in a change of 21% (23% among films), against a bar of 11% and 64% for predicting no change", "least_change_taken_as_resolved": "26%"}, "refractive index": {"bar": "missed, with an error in a change of 4.1% among films, against a bar of 3.5% and 19% for predicting no change", "least_change_taken_as_resolved": "7%"}, "dielectric constant κ": {"bar": "missed, with an error in a change of 37% (45% among films), against a bar of 15% and 90% for predicting no change", "least_change_taken_as_resolved": "57%"}, "mean bond length": {"bar": "missed, with an error in a change of 2.7% among films, against a bar of 2% and 22% for predicting no change", "least_change_taken_as_resolved": "4%"}, "mean coordination number": {"bar": "missed, with an error in a change of 13% (15% among films), against a bar of 10% and 69% for predicting no change", "least_change_taken_as_resolved": "17%"}}}, "atoms_in_the_cell": {"Ge": 12, "O": 57, "Zn": 33}, "density_g_per_cm3": 5.283, "youngs_modulus_gpa": 93.058, "mean_coordination": 4.222, "mean_bond_length_angstrom": 1.932, "formation_energy_ev_per_atom": -1.644, "static_dielectric_constant": 11.15, "refractive_index": 1.993, "bulk_modulus_gpa": 85.95, "shear_modulus_gpa": 35.261, "electronic_dielectric_constant": 3.813, "hse06_gap_between_levels_at_gamma_ev": 2.769, "failures": [], "structure_from_the_learned_potential": {"cubic_cell_side_angstrom": 10.749, "positions_angstrom": {"Ge": [[8.75, 3.802, 9.95], [10.132, 0.853, 6.956], [8.126, 4.76, 4.583], [10.69, 8.336, 0.403], [6.664, 10.448, 10.483], [2.353, 3.259, 0.758], [2.69, 2.34, 5.12], [2.11, 5.116, 6.606], [0.59, 8.793, 5.944], [6.328, 9.761, 4.593], [5.52, 3.165, 0.423], [9.63, 8.819, 8.318]], "O": [[1.088, 2.463, 4.413], [10.396, 4.746, 2.288], [2.655, 3.375, 6.611], [9.435, 8.237, 9.924], [4.469, 6.003, 4.596], [7.561, 5.605, 5.993], [6.1, 9.963, 1.314], [8.198, 8.117, 7.637], [6.615, 10.582, 6.165], [6.37, 0.711, 3.837], [7.152, 3.39, 4.17], [3.905, 2.819, 3.97], [7.867, 5.958, 3.292], [7.398, 6.832, 0.479], [3.29, 1.16, 8.527], [5.213, 4.482, 1.59], [3.809, 2.282, 0.568], [5.32, 7.514, 2.202], [8.419, 3.889, 8.25], [0.315, 10.387, 3.4], [5.191, 3.69, 9.507], [3.133, 0.73, 5.613], [3.381, 5.997, 7.381], [2.461, 4.544, 1.939], [9.714, 4.278, 5.162], [9.961, 8.115, 5.107], [9.825, 2.49, 10.386], [0.15, 2.239, 7.653], [0.684, 5.099, 7.646], [4.692, 9.307, 4.11], [3.549, 9.423, 0.042], [8.27, 0.006, 0.336], [9.078, 1.819, 2.589], [6.019, 6.212, 8.124], [7.766, 9.307, 3.38], [2.171, 7.495, 2.466], [1.952, 3.893, 9.886], [0.364, 8.22, 7.623], [9.888, 7.753, 1.843], [7.424, 3.762, 0.38], [0.463, 10.013, 0.333], [1.101, 7.053, 10.718], [5.692, 0.922, 9.74], [1.716, 5.522, 4.957], [1.211, 2.025, 1.246], [6.495, 8.027, 5.4], [3.225, 0.099, 2.521], [9.652, 5.248, 10.389], [2.165, 8.535, 5.302], [9.053, 1.318, 5.694], [4.452, 8.849, 7.479], [9.539, 10.614, 8.369], [6.45, 9.032, 9.432], [0.585, 10.536, 6.258], [6.041, 2.806, 6.829], [4.18, 6.738, 10.301], [6.102, 1.928, 1.561]], "Zn": [[5.568, 6.184, 0.831], [9.763, 8.997, 3.356], [10.245, 1.255, 4.077], [7.13, 8.292, 1.758], [1.926, 2.546, 8.398], [2.854, 10.068, 4.275], [4.729, 1.358, 2.897], [7.674, 0.382, 2.311], [9.948, 3.924, 7.047], [4.401, 9.287, 2.058], [6.707, 4.496, 7.393], [1.086, 6.013, 1.947], [6.457, 9.279, 7.473], [8.886, 5.936, 1.485], [4.376, 5.369, 8.96], [6.959, 1.779, 5.491], [8.303, 7.383, 5.81], [0.675, 5.439, 9.58], [6.056, 6.811, 3.84], [3.729, 0.516, 10.368], [1.401, 0.164, 1.882], [3.6, 10.512, 7.186], [2.883, 7.045, 4.177], [9.913, 0.587, 10.329], [4.422, 8.436, 9.351], [7.52, 3.029, 2.34], [2.912, 7.619, 0.708], [5.096, 2.099, 8.244], [10.272, 2.924, 1.533], [7.266, 7.12, 9.332], [4.948, 6.987, 6.498], [4.108, 4.597, 3.227], [0.507, 4.292, 4.009]]}}, "structure_relaxed_by_dft": {"cubic_cell_side_angstrom": 10.74, "positions_angstrom": {"Ge": [[8.743, 3.799, 9.922], [10.118, 0.857, 6.947], [8.122, 4.75, 4.579], [10.685, 8.338, 0.413], [6.668, 10.449, 10.476], [2.358, 3.27, 0.754], [2.689, 2.338, 5.115], [2.101, 5.123, 6.595], [0.606, 8.775, 5.958], [6.316, 9.753, 4.601], [5.528, 3.137, 0.409], [9.634, 8.812, 8.323]], "O": [[1.087, 2.458, 4.4], [10.381, 4.745, 2.274], [2.644, 3.377, 6.604], [9.42, 8.236, 9.933], [4.481, 5.986, 4.614], [7.565, 5.593, 5.998], [6.093, 9.945, 1.312], [8.204, 8.099, 7.639], [6.603, 10.581, 6.176], [6.355, 0.704, 3.841], [7.127, 3.391, 4.167], [3.904, 2.816, 3.956], [7.867, 5.956, 3.29], [7.392, 6.822, 0.487], [3.274, 1.137, 8.523], [5.22, 4.457, 1.589], [3.812, 2.279, 0.57], [5.308, 7.495, 2.212], [8.381, 3.85, 8.224], [0.33, 10.373, 3.406], [5.183, 3.681, 9.484], [3.137, 0.725, 5.604], [3.372, 5.999, 7.384], [2.46, 4.56, 1.938], [9.71, 4.256, 5.146], [9.961, 8.102, 5.119], [9.83, 2.498, 10.365], [0.149, 2.246, 7.643], [0.666, 5.114, 7.628], [4.674, 9.29, 4.117], [3.551, 9.404, 0.043], [8.275, 0.014, 0.344], [9.064, 1.83, 2.586], [6.012, 6.223, 8.128], [7.76, 9.298, 3.378], [2.17, 7.513, 2.471], [1.96, 3.905, 9.869], [0.396, 8.215, 7.65], [9.888, 7.744, 1.855], [7.419, 3.75, 0.369], [0.477, 10.014, 0.326], [1.098, 7.04, 10.721], [5.699, 0.955, 9.746], [1.719, 5.529, 4.937], [1.214, 2.027, 1.229], [6.497, 8.024, 5.404], [3.224, 0.101, 2.507], [9.631, 5.262, 10.348], [2.188, 8.522, 5.319], [9.032, 1.317, 5.683], [4.45, 8.832, 7.471], [9.525, 10.609, 8.364], [6.45, 9.03, 9.426], [0.586, 10.525, 6.254], [5.982, 2.825, 6.793], [4.17, 6.718, 10.299], [6.114, 1.91, 1.565]], "Zn": [[5.564, 6.167, 0.836], [9.749, 8.994, 3.368], [10.231, 1.257, 4.07], [7.124, 8.281, 1.761], [1.925, 2.537, 8.395], [2.83, 10.06, 4.26], [4.726, 1.351, 2.889], [7.665, 0.395, 2.313], [9.924, 3.927, 7.035], [4.394, 9.27, 2.062], [6.665, 4.5, 7.39], [1.076, 6.026, 1.947], [6.46, 9.264, 7.474], [8.88, 5.93, 1.477], [4.36, 5.354, 8.957], [6.933, 1.779, 5.491], [8.304, 7.369, 5.817], [0.677, 5.454, 9.558], [6.067, 6.801, 3.846], [3.721, 0.509, 10.368], [1.402, 0.17, 1.876], [3.583, 10.481, 7.167], [2.916, 7.051, 4.167], [9.917, 0.599, 10.319], [4.424, 8.409, 9.343], [7.51, 3.056, 2.333], [2.915, 7.604, 0.713], [5.072, 2.086, 8.221], [10.264, 2.921, 1.525], [7.288, 7.112, 9.327], [4.936, 6.992, 6.498], [4.126, 4.592, 3.231], [0.513, 4.292, 3.99]]}}, "run_times": ["r²SCAN response to a field in our DFT code, 3 runs (97 to 102 atoms): 28 to 33 s each on one H100."]}